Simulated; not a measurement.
{"formula": "CeCdTl", "space_group": "P6_3/mmc", "property": "plasma frequency and Fermi velocity", "method": {"name": "r²SCAN", "program": "The DFT code and BoltzTraP2 26.3.1", "known_error": "In our tests on 28 metals, its plasma frequencies missed the measured ones by 13% in the median and were mostly too high, most of all in the magnets Fe and FeSn, at 1.7 and 2.6 times the measured."}, "notes": ["BoltzTraP2 interpolated the bands from 1944 irreducible k-points. The sums over the Fermi surface are at 300 K, without spin–orbit coupling, averaged over magnetic domains. The plasma frequency is Drude's, unscreened. All electrons are taken to have one mean free path λ, which isn't calculated. Correlations that make electrons heavier are left out.", "These are the figures of the magnetic order that is given, and can change much with that order.", "Where Ce's 4f states lie at the Fermi level, their correlation can make the real velocity and plasma frequency far lower.", "The remaining notes are on the crystal's structure and ground state.", "r²SCAN leaves the 4f electron of trivalent Ce at the Fermi level, which can make an insulator a metal. A partly filled 4f shell has several states in r²SCAN, and a calculation can end in one that is up to 0.1 eV per atom above the lowest.", "r²SCAN can give a metal moments that are too large, or that the real one lacks, and can choose the wrong order."], "values": {"plasma_frequency_eV": 2.29, "rms_fermi_velocity_1e5_m_per_s": 3.18, "resistivity_times_mean_free_path_1e-16_ohm_m2": 32.9, "lowest_plasma_frequency_eV": 1.86, "highest_plasma_frequency_eV": 2.96, "resistivity_times_mean_free_path_along_best_axis_1e-16_ohm_m2": 19.1, "resistivity_times_mean_free_path_along_worst_axis_1e-16_ohm_m2": 51.4}, "structure": {"cell": {"a": 5.023, "c": 7.497}, "sites": [["Ce", "2a", 0, 0, 0], ["Cd", "2c", "1/3", "2/3", 0.25], ["Tl", "2d", "1/3", "2/3", 0.75]], "relaxed_in": "r²SCAN", "starting_structure": "a calculated one from the Materials Project"}, "ground_state": {"method": "r²SCAN", "program": "dft", "energy_above_hull_meV_per_atom": 45, "magnetic_order": "antiferromagnetic"}, "notes_on_the_results": {"notes": ["The plasma frequency is 1.86 eV in the ab plane and 2.96 along c, with a root mean square of 2.29. On their own k-mesh, these sums have 0.54 states per eV and atom at the Fermi level.", "The resistivity times λ is 51.4 × 10⁻¹⁶ Ω m² in the ab plane and 19.1 along c, with a harmonic mean of 32.9.", "The remaining notes are on the crystal's structure and ground state.", "The crystal lies 45 meV per atom above another structure of this formula, one from OQMD in space group P6_3mc."]}, "run_times": {"this_property": ["r²SCAN single point with band energies, 11 runs (12 atoms, 504 k-points, spin-polarised): from 1.8 min (bands at 320 k-points) to 9.4 min (bands at 648 k-points) on 16 vCPUs (AMD EPYC), summing to 42 min.", "BoltzTraP2, band interpolation and Boltzmann transport, 5 runs (12 atoms, 20 bands): from 5 s (52 irreducible k-points) to 28 s (1,944 irreducible k-points) on 4 vCPUs (AMD EPYC), summing to 54 s.", "Together these used 11 vCPU-hours."]}}